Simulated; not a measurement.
{"formula": "Mg4Cu2Zn", "space_group": "R-3m", "property": "relaxed structure and formation energy", "method": {"name": "r²SCAN", "program": "dft", "known_error": "On alloys and other crystals with few anions or none in our tests, it missed measured formation enthalpies by 0.05 eV per atom and volumes by 1.5% on average. Its competing phases and elements may have used any of our builds. Put on one zero, their energies agreed within 0.13 meV per atom in nine of ten, but about one magnetic run in fifty ended in another state."}, "notes": ["A learned potential took the relaxation's first steps, and DFT finished it. No distortion of lower symmetry was looked for, except any that an order of spins or orbitals brings, so the crystal may be unstable against one.", "The hull is built from a list of measured and predicted phases of these elements, in the same method. Most of those were relaxed by a learned potential and then loosely by DFT, which in a few left the potential's cell as it was.", "In our tests the cohesive energies of 22 transition metals missed by 0.4 eV per atom on average, and a compound carries its elements' errors in proportion.", "The states at the Fermi level are averaged over about 0.1 eV.", "A label such as Mg1 counts that element's sites, in the structure's order.", "The formation energy is relative to hcp Mg, fcc Cu and hcp Zn.", "Our list of phases has no other structure of this formula, so none was compared."], "values": {"formation_energy_eV_per_atom": -0.029, "energy_above_hull_meV_per_atom": 101, "cohesive_energy_eV_per_atom": 2.33, "band_gap_eV": 0.0, "states_at_fermi_level_per_eV_per_atom": 0.28, "unenhanced_sommerfeld_coefficient_mJ_per_K2_per_mol_of_atoms": 0.66, "density_g_per_cm3": 3.92, "volume_Å3_per_atom": 17.51, "magnetic_order": "none", "dimensions_of_bonding": 3, "is_polar": false, "nearest_neighbours_Å": {"Mg–Cu": 2.64, "Mg–Zn": 2.77}, "neighbours": {"Mg1": "4 Cu (1 at 2.70 and 3 at 2.82 Å), 1 Zn at 2.77 Å and 6 Mg (3 at 3.01 and 3 at 3.09 Å)", "Mg2": "4 Cu (3 at 2.64 and 1 at 2.69 Å), 3 Zn at 2.79 Å and 3 Mg at 3.09 Å", "Cu": "8 Mg at 2.64 to 2.82 Å and 3 Zn at 3.05 Å", "Zn": "8 Mg (2 at 2.77 and 6 at 2.79 Å) and 6 Cu at 3.05 Å"}, "lowest_mixture_of_other_formulas": [{"formula": "Mg2Cu", "space_group": "Fddd", "share_of_atoms": 0.429, "formation_energy_eV_per_atom": -0.095, "structure_is_from": "the Materials Project"}, {"formula": "MgCuZn", "space_group": "Imma", "share_of_atoms": 0.429, "formation_energy_eV_per_atom": -0.208, "structure_is_from": "the Materials Project"}, {"formula": "Mg", "share_of_atoms": 0.143}], "energy_above_that_mixture_meV_per_atom": 101}, "structure": {"cell": {"a": 4.47, "c": 21.257}, "sites": [["Mg", "6c", 0, 0, 0.1301], ["Mg", "6c", 0, 0, 0.3834], ["Cu", "6c", 0, 0, 0.2571], ["Zn", "3a", 0, 0, 0]], "relaxed_in": "r²SCAN", "before_relaxation": {"source": "a calculated one from the Alexandria database", "space_group": "R-3m", "cell": {"a": 4.501, "c": 21.479}, "sites": [["Mg", "6c", 0, 0, 0.1308], ["Mg", "6c", 0, 0, 0.3852], ["Cu", "6c", 0, 0, 0.2567], ["Zn", "3a", 0, 0, 0]]}}, "notes_on_the_results": {"notes": ["No lower state came from starting with parallel spins."]}, "run_times": {"relaxation_and_ground_state": ["The learned potential PET-MAD, first guess at the structure, which DFT may not use (7 atoms): 10 s on 4 vCPUs (Intel Xeon).", "r²SCAN single point, 5 runs (7 atoms): from 6 s (256 k-points, light settings) to 11 s (864 k-points) on 4 vCPUs (Intel Xeon), summing to 47 s.", "r²SCAN relaxation (7 atoms, 338 k-points, 5 steps): 15 s on 4 vCPUs (Intel Xeon).", "r²SCAN single point with band energies (7 atoms, 392 k-points, bands at 213 k-points): 21 s on 4 vCPUs (Intel Xeon).", "Together these used 6.2 vCPU-minutes."]}}